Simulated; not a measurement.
{"formula": "BeAl2O4", "space_group": "Pnma", "property": "the electronic and static permittivities, Born charges and optical vibrations at Γ", "method": {"name": "the dielectric response, starting from the crystal as relaxed in HSEsol", "program": "our DFT code", "run_in": "HSEsol", "as_run": ["Our DFT code calculated the response to a field and the vibrations at Γ by perturbation theory in HSEsol, for the relaxed crystal. The force constants come from a coarser k-mesh than usual, and are corrected by the change that r²SCAN shows between the two."], "by_quantity": ["birefringence: HSEsol, of the electrons alone, at long wavelengths; in size", "refractive index: HSEsol, of the electrons alone, at long wavelengths"], "in_general": "Perturbation theory gives the electronic permittivity and, except in most magnets, the Born charges. Where it can't take the ground state's functional, another stands in. Harmonic vibrations give the ions' part. Against measurements, r²SCAN's electronic permittivity was typically 5% off (HSE06's 2%), at worst 31% high or 66% low, and the top frequency 3%. Across 120 crystals, r²SCAN's static permittivity was typically 4% off below 20, and 21% above. Our DFT code gives the electrons' response and force constants. A repeat uses VASP. Our own scripts take slopes where runs give only forces or Berry phases, impose symmetry and sum rules, find the modes, and apply Gonze and Lee's formulas."}, "notes": ["Our DFT code calculated the response to a field and the vibrations at Γ by perturbation theory in HSEsol, for the relaxed crystal. The force constants come from a coarser k-mesh than usual, and are corrected by the change that r²SCAN shows between the two."], "values": {"electronic_permittivity": 2.97, "static_permittivity": 8.6, "refractive_index": 1.725, "birefringence": 0.005, "lowest_optical_vibration_at_Γ_in_cm⁻¹": 166, "highest_vibration_at_Γ_without_the_longitudinal_shift_in_cm⁻¹": 993, "highest_vibration_at_Γ_with_the_longitudinal_shift_in_cm⁻¹": 1119}, "structure": {"cell": {"a": 9.338, "b": 5.437, "c": 4.396}, "sites": [["Be", "4c", 0.0926, 0.25, 0.4324], ["Al", "4a", 0, 0, 0], ["Al", "4c", 0.2725, 0.25, 0.9947], ["O", "4c", 0.0903, 0.25, 0.7867], ["O", "4c", 0.4333, 0.25, 0.2408], ["O", "8d", 0.1634, 0.0157, 0.2562]], "relaxed_in": "HSEsol", "starting_structure": "a measured one from the Crystallography Open Database"}, "notes_on_the_results": {"notes": ["Electronic permittivity ε∞, with the ions held: 2.97 along a, 2.99 along b and 2.97 along c, with a mean of 2.97. Well below the gap and above the vibrations, the mean gives a refractive index of 1.725, and the birefringence is 0.005.", "Born charges in e, as means over directions: Be +1.77 (principal values +1.62, +1.71 and +1.97), Al1 +2.85 (principal values +2.68, +2.72 and +3.15), Al2 +3.06, O1 −1.92 (principal values −2.17, −1.79 and −1.78), O2 −1.92 (principal values −2.21, −1.80 and −1.75), O3 −1.92 (principal values −2.21, −1.81 and −1.73).", "Static permittivity, with the ions free and the cell held: 8.97 along a, 8.74 along b and 8.00 along c, with a mean of 8.57. Of the 5.60 that the ions add to the mean, 0.82 comes from the vibration at 508 cm⁻¹ (kinetic energy 65% Al, 25% O and 10% Be), 0.58 from that at 435 cm⁻¹ (55% Al, 29% O and 16% Be) and 0.57 from that at 531 cm⁻¹ (73% O and 26% Al). The lowest vibration that adds 0.1 or more is at 361 cm⁻¹ (78% Al and 18% O), and adds 0.17. The polar vibrations' mean frequency, weighted by what each adds and taken over inverse squares, is 497 cm⁻¹.", "Optical vibrations at Γ, without the longitudinal shift, run from 166 to 993 cm⁻¹, and number 81. The lowest one's kinetic energy is 49% Al and 44% O, and the highest one's 78% Be and 18% O. With the field that a long polar wave brings, the highest frequency in any direction is 1119 cm⁻¹, and that vibration's kinetic energy is 60% Be and 34% O."]}, "run_times": {"this_calculation": ["Our DFT code, HSEsol DFPT Γ-point phonons with their ground state (28 atoms, 18 k-points): 13 min on 16 vCPUs (Intel Xeon).", "Our DFT code, r²SCAN DFPT Γ-point phonons with their ground state, 2 runs (28 atoms): 80 s (18 k-points) and 4.4 min (48 k-points) on 16 vCPUs (Intel Xeon).", "Our DFT code, HSEsol single point (28 atoms, 12 k-points): 26 s on 16 vCPUs (Intel Xeon).", "Our DFT code, HSEsol DFPT permittivity and Born charges with their ground state (28 atoms, 12 k-points): 3.1 min on 16 vCPUs (Intel Xeon).", "Together these used 6.0 vCPU-hours."]}}